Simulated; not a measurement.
{"formula": "WCo3", "space_group": "P-6m2", "property": "dilute substitutional solute", "of": {"solute": "P"}, "method": {"name": "r²SCAN supercell, relaxed in a fixed cell and corrected for its strain", "program": "dft", "known_error": "In pure non-magnetic metals, plain r²SCAN missed 22 measured heats of solution by 0.13 eV on average and up to 0.5, 32 changes of volume by 0.6 Å³ and up to 3.8, with transition metals' the worst, and 18 bindings with a vacancy by 0.07 eV and up to 0.2, and all three heats at saturation were 0.3 to 0.7 eV too high; no compound was checked; no magnet was checked in this functional."}, "notes": ["One atom of P took the place of one of W or Co in an antiferromagnetic supercell of 104 atoms that repeats every 9.5 Å, and the atoms were relaxed in the fixed cell. Each of three unlike sites was calculated.", "No site between the atoms was calculated. Each relaxation kept its starting symmetry, so a lower form with less would have been missed. Zero-point motion and the entropy of vibrations are left out.", "An element's sites are numbered in the order in which the structure lists them.", "The values leave out spin–orbit coupling.", "The remaining notes are on the crystal's structure and ground state.", "r²SCAN can give a metal moments that are too large, or that the real one lacks, and can choose the wrong order."], "caution": "Some of these results are doubtful; see the notes after them.", "values": {"replaces": "W", "heat_of_solution_from_its_element_eV": -2.76, "chemical_potential_of_the_replaced_atom_for_that_heat_from_its_element_eV": 0.0, "heat_of_solution_at_saturation_eV": -1.39, "change_of_volume_Å3_per_solute_atom": -6.0}, "structure": {"cell": {"a": 2.624, "c": 8.227}, "sites": [["W", "1a", 0, 0, 0], ["Co", "1b", 0, 0, 0.5], ["Co", "2h", "1/3", "2/3", 0.2674]], "relaxed_in": "r²SCAN", "starting_structure": "an ordered model of a disordered alloy, made by putting other elements into a structure from the Materials Project or the Crystallography Open Database and relaxing it with the learned potential PET-OMat"}, "ground_state": {"method": "r²SCAN", "program": "dft", "energy_above_hull_meV_per_atom": 305, "magnetic_order": "antiferromagnetic"}, "notes_on_the_results": {"notes": ["Another defect let the crystal relax to a form that is 4 meV per atom lower, so the crystal may be unstable, though in a metal so small a gain may come from the sampling of k-points.", "Its heat of solution on W is −2.76 eV, counted from black P (space group Cmce; measured enthalpies usually start from red P or else from white P, which lies higher), so dissolving it gives off heat. That is for the growth of the host that favours the solute most, with a chemical potential, counted from the element at 0 K, of 0.00 eV for W, in equilibrium with elemental Co. It would be −1.74 eV on Co2 and −1.03 eV on Co1, in the growth that favours each. At saturation the heat on W is −1.39 eV, with chemical potentials, counted from the elements at 0 K, of −1.37 eV for P and 0.00 eV for W, in equilibrium with elemental Co and solid Co₂P (structure by analogy). That heat depends on how stable solid Co₂P really is, for which only a predicted structure was used. With little or no cost even then, it may dissolve far beyond the dilute limit, or form a compound that isn't listed. The host lies 305 meV per atom above its competing phases, which set the chemical potentials. Its own atoms' are on average that much higher, and one element's may be several times that, which would shift the heats.", "Relaxing moves the nearest atoms: 6 W by 0.09 Å inwards on average; 6 Co by 0.04 Å outwards on average. By the cell's stress and the host's bulk modulus, each atom of P would shrink the crystal by 6.0 Å³, or 49% of a mean atom's volume. For the fixed cell's strain, 0.01 eV has been taken off its energy there. The P itself has next to no moment. The cell has a net moment of 0.26 μB.", "The remaining notes are on the crystal's structure and ground state.", "Another structure of this formula, a measured one (COD 1524836) in space group P6_3/mmc, lies 217 meV per atom below the crystal."]}, "run_times": {"this_property": ["Choice of a supercell: 2 s on 16 vCPUs (Intel Xeon).", "r²SCAN single point, 3 runs (8 atoms, 1,404 k-points, spin-polarised): 80 to 85 s each on 16 vCPUs (AMD EPYC), summing to 4.2 min.", "r²SCAN single point, 4 runs (104 atoms, 108 k-points, spin-polarised): 24 to 31 min each on 32 vCPUs (Intel Xeon), summing to 1.9 h.", "r²SCAN relaxation in a fixed cell, 6 runs (104 atoms, 18 k-points, spin-polarised): from 8.9 min (6 steps) to 28 min (18 steps) on 16 vCPUs (AMD EPYC), summing to 87 min.", "Together these used 85 vCPU-hours.", "Its runs, timed or not, include those on the perfect crystal, but not any shared ones behind its elements' energies and its competing phases."]}}